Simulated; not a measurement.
{"formula": "Yb2PdWO6", "space_group": "C2/m", "property": "orbital make-up of the electronic states", "method": {"name": "r²SCAN+U (U = 3 eV on W), with Löwdin's projections of the states", "program": "our DFT code", "known_error": "In our tests on eleven compounds of Cr to Ni, VASP's U, which acts on other orbitals than our DFT code's, gave the d states 1 to 9 points more of the valence edge, in one made the lowest empty state another band's, and moved the d states' centre up by up to 0.4 eV and the anion's p down by up to 0.6 in the five where those were compared, while another choice of orbitals often changes a share by 10 to 60% of itself."}, "notes": ["Our DFT code projects the states on free atoms' orbitals, made orthogonal by Löwdin's method, and our own script averages over energy, so counts and shares are approximate.", "The values leave out spin–orbit coupling.", "The remaining notes are on the crystal's structure and ground state.", "r²SCAN binds trivalent Yb too weakly, by about 0.6 eV for each Yb atom beyond its usual error, and divalent YbCl₂ by 0.4, in our tests against measurement. It also puts Yb's filled 4f levels too high, which narrows the gap of a compound of divalent Yb or closes it.", "r²SCAN+U can choose the wrong magnetic order, or give one to a crystal that really has none."], "caution": "The crystal's structure or ground state is in some doubt; see the notes after the results.", "structure": {"cell": {"a": 10.052, "b": 5.398, "c": 5.175, "beta": 112.12}, "sites": [["Yb", "4i", 0.2357, 0, 0.7136], ["Pd", "2a", 0, 0, 0], ["W", "2d", 0, 0.5, 0.5], ["O", "4i", 0.3328, 0, 0.1704], ["O", "8j", 0.0935, 0.2532, 0.353]], "relaxed_in": "r²SCAN+U (U = 3 eV on W)", "starting_structure": "a calculated one from the Alexandria database"}, "values": {"filled_shells": null, "shares_at_the_fermi_level_percent": null}, "ground_state": {"method": "r²SCAN+U", "program": "our DFT code", "energy_above_hull_meV_per_atom": 244, "magnetic_order": "ferromagnetic", "kind_of_order_is_decided_in_this_method": false}, "notes_on_the_results": {"notes": ["A run for this analysis departs from the ground state's: a moment differs by 1.35 μB. So one of the two isn't converged, or they are in different states. For that reason its figures, which follow, don't count as the crystal's values. Filled states per atom, of the shells that this analysis covers, with their centre, and in brackets their mean energies around the 10% and the 90% mark: Yb 5d, 1.0 electrons at −5.46 eV (−7.51 to −2.84); Yb 4f, 13.5 electrons at −1.03 eV (−1.57 to −0.53); Pd 4d, 8.9 electrons at −2.50 eV (−5.54 to −1.50); W 5d, 3.0 electrons at −6.90 eV (−7.76 to −3.68); O 2p, 4.9 electrons at −5.14 eV (−7.36 to −3.20). Energies are from the Fermi level, and states are counted down to −12 eV. A shell may have gaps between its marks, and a little weight in a distant band can pull either one far out. The d shell of Yb is wide enough to take in part of its neighbours' states, so its count can be too high. The U lowers the filled states of the shell that it acts on and raises the empty ones, so these figures depend on its size.", "A run for this analysis departs from the ground state's: a moment differs by 1.35 μB. So one of the two isn't converged, or they are in different states. For that reason its figures, which follow, don't count as the crystal's values. States at the Fermi level, per eV and per atom of each element: Yb 5d 0.013, Yb 4f 4.729, Pd 4d 0.051, W 5d 0.089 and O 2p 0.025. So the states there are 96% Yb 4f, 1% Pd 4d, 1% W 5d and 2% O 2p. All the states, of both spins, per eV and atom: 0.982 at the Fermi level. Below it they average 0.352 over 0.3 eV and 1.737 over 1.5 eV, and above it 0.319 and 0.380. Within 1.5 eV of the Fermi level, and averaged over about 0.1 eV, that density is highest (6.45) at −1.15 eV, and stays above half of that from −1.28 to −1.02 eV. It is lowest (0.017) at −0.25 eV. The U lowers the filled states of the shell that it acts on and raises the empty ones, so these figures depend on its size.", "The remaining notes are on the crystal's structure and ground state.", "The magnetic order is undecided, since the lowest states are too close to rank with confidence.", "The crystal comes out as a metal with its U, which suits insulators: a U favours moments, and an order of charges or orbitals that would open a gap can be missed."]}, "run_times": {"this_property": ["Our DFT code, r²SCAN+U single point with density of states (10 atoms, 8×8×8 k-mesh, 14×14×14 k-mesh for the density of states, spin-polarised): 9.2 min on 16 vCPUs (Intel Xeon).", "Our DFT code, r²SCAN+U single point with density of states (10 atoms, 1,584 k-points, 14×14×14 k-mesh for the density of states, spin-polarised): 9.1 min on 32 vCPUs (Intel Xeon).", "Our DFT code, r²SCAN+U single point with density of states, with its SCF unconverged (10 atoms, 1,584 k-points, 14×14×14 k-mesh for the density of states, spin-polarised): 10 min on 16 vCPUs (Intel Xeon).", "Together these used 10 vCPU-hours."]}}